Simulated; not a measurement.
{"formula": "Ca3In2Si3O12", "space_group": "Ia-3d", "property": "point defect", "of": {"defect": "F on O's site"}, "method": {"name": "HSE06 supercell at one k-point, with the atoms held where r²SCAN left them after a search in PBEsol, and corrected for its size", "program": "VASP 6.6.1, with our DFT code for the band gap and the permittivities, and pydefect 0.10.1 for the correction"}, "notes": ["Charges from +1 to −1 were calculated, in a supercell of 80 atoms whose images lie 10.7 Å apart. There, at one mean-value k-point, away from Γ, VASP relaxed ten defect structures with PBEsol, and then, with r²SCAN, the best at each charge that the defect held. A relaxation stops, often at its first step in the second functional, once it is predicted to gain under 4 meV more in the first or 8 meV in the second, and that gain is counted. One that runs out of steps may have up to 50 meV left. The size correction (after Kumagai and Oba) uses a static permittivity of 9.6.", "Only the nearest neighbours are listed, so longer bonds may be left out.", "The remaining notes are on the crystal's structure and ground state.", "The gap in r²SCAN is typically 20 to 30% too narrow, by our tests."], "caution": "Some of these results are doubtful; see the notes after them.", "structure": {"cell": {"a": 12.331}, "sites": [["Ca", "24c", 0.125, 0, 0.25], ["In", "16a", 0, 0, 0], ["Si", "24d", 0.375, 0, 0.25], ["O", "96h", 0.0404, 0.0528, 0.6611]], "relaxed_in": "r²SCAN", "starting_structure": "a calculated one from the Materials Project"}, "values": {"host_band_gap_eV": 5.66, "stable_charges": null, "transition_levels": [{"charges": "+1/-1", "above_valence_band_eV": null, "below_conduction_band_eV": null}]}, "ground_state": {"method": "r²SCAN", "program": "our DFT code", "energy_above_hull_meV_per_atom": 0, "magnetic_order": "none"}, "notes_on_the_results": {"notes": ["VASP then ran HSE06 on three of the defect's structures and on the perfect cell, with the atoms held. Those are the states that were stable in r²SCAN or might become so, and the hybrid hasn't tested any other charge. The valence-band top is the perfect cell's highest level, moved by r²SCAN's step from its k-point to the true top, and the gap of 5.7 eV is HSE06's by our DFT code.", "As the Fermi level rises through the gap, the defect's charge seems to go from +1 to −1. (+1/−1) isn't settled: at a charge of 0, the study in r²SCAN, with self-interaction taken out, traps its electron, and the hybrid binds it less than that study does, and by under 0.6 eV if at all, on a structure from that study. Whatever that state's energy, the charges +1 and −1 cross 5.14 eV above the valence-band top and 0.53 eV below the conduction-band bottom, so the donor level is at least that deep. The charge of −1 may not be stable at all, since the state at a charge of 0 may lie lower.", "Counting from the valence-band top, the study from r²SCAN's energies, in the same gap, has (+1/0) at 4.60 eV; (0/−1) unsettled at 5.63 eV. That study's energy at a charge of 0 isn't plain r²SCAN's, whose self-interaction tends to spread a carrier. The trapped electron's energy is taken from its orbital, as calculated in the same structure without that carrier. Not all of that study's levels are settled.", "At a charge of +1, it has 1 Si at 1.71 Å, 1 In at 2.36 Å and 1 Ca at 2.57 Å, where O had 1 Si at 1.65 Å, 1 In at 2.15 Å and 1 Ca at 2.41 Å. At a charge of −1, it has 1 Si at 1.62 Å, where O had 1 Si at 1.65 Å, 1 In at 2.15 Å and 1 Ca at 2.41 Å (of which 1 Ca is now 2.68 Å away and 1 In is now 2.71 Å away), and lies 0.8 Å off the site.", "With self-interaction taken out, the study in r²SCAN traps an electron 1.06 eV from the conduction-band bottom, at a charge of 0. Methods can differ by half an eV or more on such a carrier, even on one structure.", "These further numbers aren't settled. A state at a charge of 0 isn't counted, since a carrier is bound less than in r²SCAN with its self-interaction taken out. If it is counted, then by HSE06's own states, at +1, 0 and −1, the metastable (+1/0) lies 0.39 eV below the conduction-band bottom.", "HSE06 often makes so wide a gap too narrow, by a few tenths of an eV or, in the widest, by over 2 eV, so levels may lie further from one edge or both than is given, and one just inside the true gap may be missed."], "on_the_method": {"known_error": "Twenty donors' levels were 0.13 eV from measured ones on average, but the eight deeper than 0.1 eV were 0.3 off and the worst 1.2."}}, "run_times": {"this_property": ["Our DFT code, r²SCAN single point (80 atoms, 3×3×3 k-mesh): 11 s on 16 vCPUs (AMD EPYC).", "Our DFT code, HSE06 single point (80 atoms, 2×2×2 k-mesh): 2.9 min on 32 vCPUs (AMD EPYC).", "Our DFT code, r²SCAN single point with band energies (80 atoms, 3×3×3 k-mesh, bands at 4 k-points): 12 s on 16 vCPUs (AMD EPYC).", "Our DFT code, r²SCAN DFPT Γ-point phonons, permittivity and Born charges with their ground state (80 atoms, 3×3×3 k-mesh, further k-points of its own for the field's response): 5.4 min on 16 vCPUs (AMD EPYC).", "pydefect, finite-size charge corrections, 14 runs: 2 s each on 4 vCPUs (AMD EPYC), summing to 28 s.", "Its runs, timed or not, include those on the perfect crystal, and the semilocal search for the defect's structures."]}}